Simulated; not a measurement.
{"formula": "Th(HPO3)2", "space_group": "P-3m1", "property": "effective masses", "method": {"name": "r²SCAN+rVV10 without spin–orbit coupling or phonons, as the bare bands' conductivity masses, averaged over each edge's carriers at 300 K", "program": "The DFT code and BoltzTraP2 26.3.1"}, "notes": ["A carrier's mass is the harmonic mean over directions.", "The distance to the next band is the least at one k-point, among the states within 0.1 eV of the edge.", "In reality an actinide's 5f bands are much changed by spin–orbit coupling and by correlation, which are left out, so the figures for any edge that is made of them are only a rough guide.", "Coordinates of k are in the reciprocal axes of the conventional cell.", "The remaining notes are on the crystal's structure and ground state.", "The gap in r²SCAN+rVV10 is typically 20 to 30% too narrow, by our tests."], "caution": "Some of these results are doubtful; see the notes after them.", "structure": {"cell": {"a": 5.841, "c": 5.215}, "sites": [["Th", "1a", 0, 0, 0], ["H", "2d", "1/3", "2/3", 0.4023], ["P", "2d", "1/3", "2/3", 0.6706], ["O", "6i", 0.1893, 0.8107, 0.7572]], "relaxed_in": "r²SCAN+rVV10", "starting_structure": "a calculated one, made by putting other elements into a structure from the Materials Project or the Crystallography Open Database and relaxing it with the learned potential PET-OMat"}, "values": {"electron_mass_mₑ": 5.6, "electron_masses_by_direction_mₑ": {"in the ab plane": 5.1, "along c": 7.2}, "electron_density_of_states_mass_mₑ": 6.0, "effective_density_of_conduction_states_at_300_K_per_cm3": 3.7e+20, "conduction_bottom_at": "near k = (0, 0, 0.25)", "distance_to_the_next_conduction_band_eV": 0.09, "hole_mass_mₑ": 2.9, "hole_masses_by_direction_mₑ": {"in the ab plane": 2.4, "along c": 5.5}, "hole_density_of_states_mass_mₑ": 2.9, "effective_density_of_valence_states_at_300_K_per_cm3": 1.3e+20, "valence_top_at": "Γ", "distance_to_the_next_valence_band_eV": 0.4}, "ground_state": {"method": "r²SCAN+rVV10", "program": "dft", "energy_above_hull_meV_per_atom": 14, "magnetic_order": "none"}, "notes_on_the_results": {"notes": ["HSE06 puts the conduction bottom at Γ, so the electrons' masses may differ from these."], "on_the_method": {"known_error": "We have no test on bands as narrow as its electrons', whose masses depend strongly on the functional, and whose real carriers often hop as small polarons."}}, "run_times": {"this_property": ["r²SCAN+rVV10 single point with band energies, 3 runs (11 atoms, 80 k-points): from 5 s (bands at 12 k-points) to 8 s (bands at 51 k-points) on 4 vCPUs (AMD EPYC), summing to 18 s.", "r²SCAN+rVV10 single point with band energies, 3 runs (11 atoms, 80 k-points): from 5 s (bands at 85 k-points) to 12 s (bands at 320 k-points) on 16 vCPUs, summing to 25 s.", "BoltzTraP2, band interpolation and Boltzmann transport (11 atoms, 6 bands, 116 irreducible k-points): 8 s on 4 vCPUs (Intel Xeon).", "Together these used 8.4 vCPU-minutes."]}}